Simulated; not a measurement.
{"step": "Ru(hfac)2(CO)2* + O* → Ru(hfac)(CO)2* + CF3C(O)2CHC(CF3)O*", "abbreviations": {"hfac": "hexafluoroacetylacetonate, C5HO2F6"}, "face": "Ru(0001)", "about": "Part of a network of reactions for the thermal atomic layer deposition of Ru on itself. The slab was cut from the crystal at rev-vdW-DF2's lattice (a = 2.711, c = 4.276 Å), and is 6.4 Å thick, with its lowest 50% of atoms held. In rev-vdW-DF2's tests of this slab with Cl, CO and an adatom, a finer k-mesh than the energies' moved an energy of adsorption by up to 0.01 eV (0.5%), a wider cell (where the site was the same) by 0.01 eV (0.6%), and more held layers by 0.07 eV (3.3%), where the percentages are of those energies' mean size.", "method": "Plane-wave PAW DFT in our DFT code. rev-vdW-DF2 made the structures and vibrations, from starts that learned potentials proposed, and r²SCAN+rVV10, optB88-vdW and RPBE are single points on those structures. optB88-vdW is close kin to rev-vdW-DF2, so their agreement shows little, and RPBE has no dispersion, so it binds large fragments too weakly. A star marks what is adsorbed. Each fragment is alone in its cell on a clean face, where a film that grows is crowded and rough. Energies are electronic, with no zero-point energy unless they say so. The slab is Ru100, with its lowest 50 atoms held, in a cell of 1.59 nm² by 27.5 Å, with a dipole correction. Its k-mesh is 2×2 shifted for structures and 3×3 shifted for energies, which are extrapolated from a Gaussian smearing of 0.2 eV. Each energy had a search for lower electronic states. rev-vdW-DF2's also tested for a magnet, and the other methods have spin only where it found one. Wavenumbers are with the slab held still, so by the reduced mass the stretch of a bond to one of its atoms is too low, by up to about half where that atom is much the lighter. Reactants and products are each at their lowest found, and apart, from runs that aren't among those timed here. For a metal complex that any cycle doses, a whole silane, H2, O2, O3 and N2O, that is only among the forms in which it lands from the gas. Atoms count as bonded within 1.22 times the sum of their covalent radii plus 0.1 Å, and hollows of different stacking aren't told apart.", "search": "The learned potential PET-MAD began 64 scans, and refined the lowest. Another learned potential climbed from 32 copies of the lowest tops. DFT tried 2 of the lowest paths, and a lower one may exist. Moves between sites and conformers are taken to be faster than the step. One calculator jumped between all these structures, which is the likely cause of any warning on its trajectory's energy.", "known_errors": ["Against 15 barriers of small molecules on Ru, Rh, Ir and NiAl, derived from measurements (three are those of functionals that match molecular beams, one of them RPBE), the mean absolute error was 0.41 eV (46% of the mean size) in rev-vdW-DF2, 0.50 (55%) in r²SCAN+rVV10, 0.35 (39%) in optB88-vdW and 0.16 (18%) in RPBE. On average rev-vdW-DF2 put the 7 from the gas 0.56 eV (77%) too low, the 5 splittings on the surface 0.29 eV (31%) too low and the 3 recombinations 0.28 eV (22%) too high. In rev-vdW-DF2, 29 differences between them of over 0.2 eV (0.87 on average) were 58% off, and 86% had the right sign. So rev-vdW-DF2 missed our pass mark (0.2 eV and 25%, with differences under 50% off and 85% right in sign). RPBE met it. Trends between faces are barely tested. No measured case had a halogen, a precursor or a large ligand, or was on Mo or a silicide.", "In all 26 whole reactions that were checked against tabulated enthalpies (of metal halides, carbonyls and RuO₄), all four methods put the way from the gaseous precursor to the film too far uphill, by a mean 1.6 to 1.9 eV a molecule (47% to 57% of the mean size). Their spread doesn't show this error, and how it's shared among the steps is unknown.", "A random 162 steps were searched again on PET-MAD alone, about three times as hard and from another seed. In rev-vdW-DF2 its top was over 0.1 eV lower (about 14% of a typical barrier) in 24, and that much higher in 11. Only 10 of the lower ones were converged saddles that lead to the products, and those were at most 0.5 eV lower.", "As a test of the program alone, VASP made r²SCAN+rVV10 single points on the same structures for 1099 steps of smaller fragments without spin. Its barriers differed from our DFT code's by a mean 0.004 eV (0.6% of their mean size), and by at most 0.03."], "outcome": "On the lowest proposed path DFT couldn't converge this step's saddle, so the barrier is only an estimate, which may be too high or too low. The top is no stationary point: DFT relaxed it with its reacting coordinates held where PET-MAD's path was highest, and with springs on any other bond within the adsorbate that was about to part. Its distances from the slab were held too, as a first relaxation slid away from that point or was otherwise unsound. ", "reaction_energy_eV": {"rev-vdW-DF2": -0.47, "r²SCAN+rVV10": -0.38, "optB88-vdW": -0.23, "RPBE": -0.46, "range": "0.24 eV, 62% of their mean size (0.24 eV without RPBE)", "signs": "agree"}, "in_rev-vdW-DF2": {"apart": {"Ru(hfac)2(CO)2*": "O to 1 Ru (×3); C to 1 Ru (×5)", "O*": "O to 3 Ru", "Ru(hfac)(CO)2*": "Ru to 3 Ru; C to 1 Ru (×4); O to 1 Ru (×2); C to 2 Ru", "CF3C(O)2CHC(CF3)O*": "O to 1 Ru (×2); C to 1 Ru (×2); O to 2 Ru"}, "at_the_top": {"bonds_to_the_slab_Å": {"Ru1–Ru(s)": [2.81, 2.81, 2.91], "C4–Ru(s)": [2.17, 2.2, 2.42], "O5–Ru(s)": [2.12], "O6–Ru(s)": [2.1], "C7–Ru(s)": [2.22], "C8–Ru(s)": [2.18], "C10–Ru(s)": [2.46], "O11–Ru(s)": [2.11], "O34–Ru(s)": [1.97, 1.99, 2.0]}, "own_bonds_Å": {"Ru1–C2": 1.85, "C2–O3": 1.16, "Ru1–C4": 1.94, "C4–O5": 1.25, "O6–C7": 1.33, "C7–C8": 1.47, "C8–C10": 1.45, "C10–O11": 1.3, "C10–C12": 1.55, "C12–F13": 1.35, "C12–F14": 1.36, "C12–F15": 1.35, "C7–C16": 1.55, "C16–F17": 1.39, "C16–F18": 1.34, "C16–F19": 1.33, "Ru1–O20": 2.22, "O20–C21": 1.26, "C21–C22": 1.4, "C22–C24": 1.39, "Ru1–O25": 2.12, "C24–O25": 1.26, "C24–C26": 1.54, "C26–F27": 1.35, "C26–F28": 1.35, "C26–F29": 1.35, "C21–C30": 1.55, "C30–F31": 1.35, "C30–F32": 1.34, "C30–F33": 1.36}, "bader_charge_e": -2.49, "bader_charges_e": {"Ru1": 0.9, "C2": 0.92, "O3": -1.1, "C4": 0.46, "O5": -1.04, "O6": -1.02, "C7": 0.56, "C8": -0.13, "C10": 0.67, "O11": -1.05, "C12": 1.74, "F13": -0.61, "F14": -0.64, "F15": -0.64, "C16": 1.74, "F17": -0.64, "F18": -0.62, "F19": -0.63, "O20": -1.07, "C21": 0.84, "C22": -0.01, "C24": 0.82, "O25": -1.08, "C26": 1.77, "F27": -0.63, "F28": -0.62, "F29": -0.63, "C30": 1.77, "F31": -0.63, "F32": -0.62, "F33": -0.61, "O34": -0.83}, "work_function_eV": {"clean": 5.29, "with_it": 5.46}, "d_band_centre_of_the_bonded_atoms_when_clean_eV": -1.46, "largest_move_of_a_slab_atom_Å": 0.14, "wavenumbers_cm-1": "68i 20i 15i 14 20 30 34 43 52 55 59 61 62 69 72 82 93 98 111 116 119 127 134 149 154 182 187 211 227 237 243 249 253 287 307 310 318 330 338 351 366 373 392 408 411 415 427 439 447 464 468 470 482 489 496 502 508 537 541 552 560 576 580 614 646 653 697 705 717 745 760 792 794 804 873 932 961 996 1043 1064 1075 1085 1093 1094 1123 1129 1146 1157 1164 1192 1204 1231 1284 1332 1375 1437 1450 1522 1598 1942 3053 3158"}}, "notes": ["Ru(hfac)2(CO)2* is taken as it lands from the gas, with no full bond from its Ru to the slab. A form with one may be much lower, and may be the one in which it lands on another face.", "Whatever has over nine atoms other than H is in a wider cell than the rest. Each energy is taken against its own cell's clean slab."], "run_times": ["a search for a fragment's poses with the learned potential PET-MAD (133 atoms): 2,227 s on 16 vCPUs (AMD EPYC).", "a search for a step's saddles with the learned potential PET-MAD (134 atoms): 5,629 s on 16 vCPUs (AMD EPYC).", "rev-vdW-DF2 search for a saddle and its ends in our DFT code, with the learned potential PET-MAD choosing the steps (134 atoms): 9,202 s on 16 vCPUs (AMD EPYC).", "rev-vdW-DF2 relaxation of a slab in our DFT code (100 atoms): 82 s on 16 vCPUs (AMD EPYC).", "rev-vdW-DF2 single point on a slab in our DFT code, with a search for lower electronic states, 2 runs (100 atoms): 43 to 1,062 s each on 16 vCPUs (AMD EPYC).", "r²SCAN+rVV10 single point on a slab in our DFT code, with a search for lower electronic states, 2 runs (100 to 134 atoms): 330 to 792 s each on 16 vCPUs (AMD EPYC).", "optB88-vdW single point on a slab in our DFT code, with a search for lower electronic states, 2 runs (100 to 134 atoms): 94 to 185 s each on 16 vCPUs (AMD EPYC).", "RPBE single point on a slab in our DFT code, with a search for lower electronic states, 2 runs (100 to 134 atoms): 73 to 165 s each on 16 vCPUs (AMD EPYC).", "searches for saddles and their ends with a learned potential, and not DFT (134 atoms): 45 s on one shared H100.", "rev-vdW-DF2 relaxation of a held top in our DFT code, with the learned potential PET-MAD choosing the steps (134 atoms): 382 s on 16 vCPUs (AMD EPYC).", "a run of our DFT code that needed more memory (134 atoms): 311 s on 16 vCPUs (AMD EPYC).", "rev-vdW-DF2 single point on a slab in our DFT code, with a search for lower electronic states (134 atoms): 850 s on 32 vCPUs (Intel Xeon).", "rev-vdW-DF2 force constants of an adsorbate by finite differences in our DFT code, 6 runs (134 atoms): 1,353 to 3,582 s each on 16 vCPUs (AMD EPYC, Intel Xeon)."]}